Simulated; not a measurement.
{"formula": "V4Au2CN", "space_group": "P-3m1", "property": "magnetic ground state among collinear orders", "method": {"name": "r²SCAN", "program": "dft", "known_error": "On metals of V to Ni other than oxides and halides in our tests, it told rightly whether a magnet has a net moment or is an antiferromagnet in 82 of 96, made strong magnets' net moments 14% too large on average, and gave moments to 13 of 22 that have no magnetic order. Its competing phases and elements may have used any of our builds. Put on one zero, their energies agreed within 0.13 meV per atom in nine of ten, but about one magnetic run in fifty ended in another state."}, "notes": ["The moments are spins alone, and a site's is that within a sphere whose radius is about 0.4 of its atom's shortest bond.", "A label such as V1 counts that element's sites, in the structure's order.", "The values with spin–orbit coupling rest on a further run, with no atom moved and the spins started along c. All the others leave it out.", "Plain r²SCAN's moments in the antiferromagnetic metals that we tested were about right where the measured ones are large, but 1 to 2 μB too high where those are about 2 μB or less. Plain r²SCAN also gives moments, small or large, to many metals that have no magnetic order."], "caution": "Some of these results are doubtful; see the notes after them.", "structure": {"cell": {"a": 2.939, "c": 13.193}, "sites": [["V", "2d", "1/3", "2/3", 0.0807], ["V", "2d", "1/3", "2/3", 0.4214], ["Au", "2d", "1/3", "2/3", 0.7491], ["C", "1a", 0, 0, 0], ["N", "1b", 0, 0, 0.5]], "relaxed_in": "r²SCAN", "starting_structure": "a calculated one from the Open Quantum Materials Database"}, "values": {"magnetic_order": "antiferromagnetic", "kind_of_order_is_decided_in_this_method": true, "net_moment_μB_per_formula_unit": 0.0, "site_moments_μB": {"V1": [0.06, -0.06], "V2": [0.7, -0.7], "Au": [0.03, -0.03]}, "with_spin_orbit": {"sizes_of_spin_moments_μB": {"V": {"from": 0.03, "to": 0.67}}}, "without_it_on_the_same_k_points": {"sizes_of_spin_moments_μB": {"V": {"from": 0.03, "to": 0.67}}}, "list_of_orders": [{"order": "the ground state's order (spins opposed in all of the V2–V2 pairs at 2.66 Å and all at 3.96 Å)", "energy_meV_per_magnetic_atom": -9.8}, {"order": "no moments", "energy_meV_per_magnetic_atom": 0}]}, "ground_state": {"method": "r²SCAN", "program": "dft", "energy_above_hull_meV_per_atom": 49}, "notes_on_the_results": {"notes": ["By their coarse meshes of k-points, the list's energies can be several meV off.", "Spins are opposed in all of the V2–V2 pairs at 2.68 Å and in none at 2.94 Å. The spins form alternating (001) layers, 2.1 to 11.1 Å apart. The pairs that N bridges at over 140° are V–N–V at 3.98 Å (180°), all opposed. DFT often gives a metal weak moments that the real one lacks, so this one's may not be real.", "This is the lowest state found from 11 collinear starts. The list's distances and energies, per magnetic atom, are from rougher runs with fewer k-points, on the structure relaxed from parallel spins. With the two compared states relaxed and with the full k-points, this state lies 10.8 meV per magnetic atom below the state without moments. The atoms that count as magnetic here are half of the V."]}}